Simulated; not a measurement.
{"formula": "La3CuSnS7", "space_group": "P6_3", "property": "phonon spectrum", "method": {"name": "harmonic phonons by finite displacements in r²SCAN", "program": "The DFT code for the forces and phonopy 4.13 for the interpolation, with our own scripts for the force constants and sums", "known_error": "In our tests of r²SCAN on insulators without moments, the highest optical frequency at Γ, without any longitudinal shift, was typically 1.3% from the measured one (91 crystals) and the entropy at 298 K 1.2% (62), with nine in ten within about 6 and 4%, but one soft polar mode was 30% too low."}, "notes": ["The force constants are from frozen waves at 4 distinct wavevectors, on a superlattice that is at least 12 Å across.", "The LO–TO splitting is from Born charges and ε∞ found by perturbation theory with r²SCAN.", "The optical frequencies at Γ are without the shift of the longitudinal modes.", "The sums over the modes are given whether or not the crystal survives to each temperature, and leave out anharmonicity and thermal expansion.", "An instability between the calculated wavevectors could be missed, as could a weak one to a uniform strain.", "The Debye temperature is that of a Debye spectrum with the same mean frequency, and can lie far from the usual one, which rests on the sound waves.", "The dispersion's lines are in the reciprocal axes of the conventional cell, and run from Γ up to the wave that doubles the primitive cell. A point with * is interpolated, which is least sure for the lowest branches, and can make a real mode imaginary. At ζ = 0 the longitudinal modes have their shift for that direction.", "The values leave out spin–orbit coupling.", "The remaining notes are on the crystal's structure and ground state.", "r²SCAN puts Cu's and Ag's filled d levels too high, so such a compound's gap is typically 0.6 to 1.1 eV too narrow, and can close."], "structure": {"cell": {"a": 10.334, "c": 6.137}, "sites": [["La", "6c", 0.1352, 0.3569, 0], ["Cu", "2a", 0, 0, 0.0492], ["Sn", "2b", "1/3", "2/3", 0.4246], ["S", "2b", "1/3", "2/3", 0.8091], ["S", "6c", 0.0917, 0.5743, 0.2602], ["S", "6c", 0.0962, 0.2489, 0.5345]], "relaxed_in": "r²SCAN", "starting_structure": "a calculated one from the Materials Project"}, "values": {"has_imaginary_modes": false, "highest_frequency_cm-1": 395, "optical_frequencies_at_gamma_cm-1": [46, 67, 70, 73, 73, 73, 73, 78, 78, 79, 89, 89, 90, 95, 95, 109, 109, 109, 109, 112, 119, 119, 125, 125, 134, 138, 151, 151, 151, 166, 171, 171, 173, 178, 183, 183, 186, 186, 190, 190, 193, 193, 207, 213, 224, 224, 228, 228, 232, 237, 256, 269, 269, 281, 284, 284, 290, 302, 302, 303, 303, 342, 342, 343, 344, 354, 354, 385, 385], "highest_longitudinal_frequency_at_gamma_cm-1": 395, "frequencies_at_zone_boundary_cm-1": {"M": [40, 42, 45, 46, 61, 67, 69, 69, 71, 75, 77, 80, 81, 85, 90, 90, 96, 99, 105, 107, 109, 114, 115, 121, 121, 122, 127, 130, 138, 143, 149, 155, 156, 171, 172, 176, 177, 182, 182, 186, 187, 189, 190, 195, 200, 208, 221, 222, 225, 225, 228, 237, 256, 267, 273, 274, 282, 284, 291, 296, 301, 303, 303, 305, 342, 343, 344, 352, 354, 357, 385, 385], "L": [51, 51, 54, 54, 63, 63, 66, 66, 74, 74, 80, 80, 80, 80, 90, 90, 98, 98, 111, 111, 115, 115, 119, 119, 122, 122, 128, 128, 145, 145, 162, 162, 165, 165, 174, 174, 176, 176, 182, 182, 191, 191, 199, 199, 205, 205, 222, 222, 226, 226, 241, 241, 252, 252, 275, 275, 280, 280, 287, 287, 301, 301, 303, 303, 345, 345, 347, 347, 349, 349, 387, 387], "A": [56, 56, 56, 56, 62, 62, 63, 63, 69, 69, 75, 75, 86, 86, 90, 90, 92, 92, 105, 105, 116, 116, 117, 117, 125, 125, 129, 129, 152, 152, 160, 160, 162, 162, 176, 176, 177, 177, 180, 180, 198, 198, 200, 200, 201, 201, 225, 225, 231, 231, 237, 237, 250, 250, 275, 275, 279, 279, 286, 286, 302, 302, 302, 302, 346, 346, 346, 346, 348, 348, 388, 388]}, "dispersion_cm-1": {"(ζ, 0, 0)": {"ζ = 0": [0, 0, 0, 46, 67, 70, 73, 73, 73, 73, 78, 78, 79, 89, 90, 90, 95, 95, 109, 109, 109, 110, 112, 119, 119, 125, 130, 134, 138, 151, 151, 153, 166, 171, 171, 173, 178, 183, 183, 187, 187, 190, 193, 193, 198, 207, 213, 224, 228, 228, 232, 237, 256, 267, 269, 269, 281, 284, 290, 298, 302, 303, 303, 304, 342, 343, 344, 353, 353, 357, 385, 385], "ζ = 1/4*": [24, 25, 40, 49, 62, 66, 69, 70, 71, 72, 76, 80, 83, 87, 88, 93, 97, 99, 103, 104, 113, 113, 116, 117, 119, 126, 130, 132, 135, 148, 150, 153, 161, 171, 172, 175, 177, 182, 182, 186, 187, 189, 192, 194, 199, 208, 215, 224, 226, 227, 230, 237, 256, 267, 271, 272, 283, 284, 291, 297, 302, 303, 303, 304, 342, 344, 344, 353, 354, 357, 385, 385], "ζ = 1/2": [40, 42, 45, 46, 61, 67, 69, 69, 71, 75, 77, 80, 81, 85, 90, 90, 96, 99, 105, 107, 109, 114, 115, 121, 121, 122, 127, 130, 138, 143, 149, 155, 156, 171, 172, 176, 177, 182, 182, 186, 187, 189, 190, 195, 200, 208, 221, 222, 225, 225, 228, 237, 256, 267, 273, 274, 282, 284, 291, 296, 301, 303, 303, 305, 342, 343, 344, 352, 354, 357, 385, 385]}, "(ζ, ζ, 0)": {"ζ = 0": [0, 0, 0, 46, 67, 70, 73, 73, 73, 73, 78, 78, 79, 89, 90, 90, 95, 95, 109, 109, 109, 110, 112, 119, 119, 125, 130, 134, 138, 151, 151, 153, 166, 171, 171, 173, 178, 183, 183, 187, 187, 190, 193, 193, 198, 207, 213, 224, 228, 228, 232, 237, 256, 267, 269, 269, 281, 284, 290, 298, 302, 303, 303, 304, 342, 343, 344, 353, 353, 357, 385, 385], "ζ = 1/3*": [41, 50, 52, 52, 56, 56, 64, 70, 74, 74, 79, 81, 81, 84, 91, 95, 95, 97, 104, 104, 112, 112, 118, 118, 120, 126, 126, 135, 136, 136, 152, 152, 154, 172, 173, 173, 179, 179, 184, 185, 186, 186, 193, 193, 200, 212, 221, 221, 224, 226, 226, 237, 255, 271, 272, 272, 284, 289, 289, 291, 302, 302, 305, 305, 342, 344, 344, 355, 355, 355, 385, 385], "ζ = 1/2": [40, 42, 45, 46, 61, 67, 69, 69, 71, 75, 77, 80, 81, 85, 90, 90, 96, 99, 105, 107, 109, 114, 115, 121, 121, 122, 127, 130, 138, 143, 149, 155, 156, 171, 172, 176, 177, 182, 182, 186, 187, 189, 190, 195, 200, 208, 221, 222, 225, 225, 228, 237, 256, 267, 273, 274, 282, 284, 291, 296, 301, 303, 303, 305, 342, 343, 344, 352, 354, 357, 385, 385]}, "(0, 0, ζ)": {"ζ = 0": [0, 0, 0, 49, 70, 73, 73, 73, 73, 73, 78, 78, 79, 89, 89, 90, 95, 95, 109, 109, 109, 109, 115, 119, 119, 125, 125, 134, 138, 151, 151, 163, 171, 171, 171, 173, 183, 183, 187, 187, 190, 190, 191, 193, 193, 207, 224, 224, 228, 228, 232, 237, 250, 256, 269, 269, 281, 284, 284, 293, 302, 302, 303, 303, 342, 342, 344, 344, 353, 353, 385, 395], "ζ = 1/4*": [34, 35, 49, 58, 63, 64, 65, 65, 70, 75, 75, 79, 80, 87, 87, 88, 92, 92, 112, 112, 112, 113, 118, 122, 123, 125, 126, 127, 142, 153, 155, 162, 166, 170, 174, 174, 176, 177, 184, 185, 191, 193, 194, 199, 199, 207, 224, 226, 227, 231, 234, 239, 248, 254, 269, 274, 282, 283, 283, 290, 301, 302, 303, 303, 343, 344, 345, 345, 351, 352, 386, 392], "ζ = 1/2": [56, 56, 56, 56, 62, 62, 63, 63, 69, 69, 75, 75, 86, 86, 90, 90, 92, 92, 105, 105, 116, 116, 117, 117, 125, 125, 129, 129, 152, 152, 160, 160, 162, 162, 176, 176, 177, 177, 180, 180, 198, 198, 200, 200, 201, 201, 225, 225, 231, 231, 237, 237, 250, 250, 275, 275, 279, 279, 286, 286, 302, 302, 302, 302, 346, 346, 346, 346, 348, 348, 388, 388]}}, "density_of_states": {"bin_width_cm-1": 20, "percent_of_modes": [0, 1, 5, 10, 9, 8, 7, 4, 9, 8, 4, 7, 3, 4, 5, 6, 0, 8, 0, 3]}, "mean_frequency_cm-1": 185, "mean_frequency_by_element_cm-1": {"La": 105, "Cu": 137, "Sn": 149, "S": 230}, "debye_temperature_of_the_mean_frequency_K": 354, "widest_gap_cm-1": 37, "branch_groups": [{"branches": 52, "range_cm-1": [0, 242], "kinetic_energy_percent": {"S": 48, "La": 34}}, {"branches": 12, "range_cm-1": [248, 305], "kinetic_energy_percent": {"S": 87}}, {"branches": 6, "range_cm-1": [342, 357], "kinetic_energy_percent": {"S": 86, "Sn": 13}}, {"branches": 2, "range_cm-1": [385, 395], "kinetic_energy_percent": {"S": 80, "Sn": 20}}], "zero_point_energy_meV_per_atom": 34.3, "vibrational_free_energy_meV_per_atom": {"50 K": 34, "100 K": 30, "200 K": 11, "298 K": -18, "600 K": -149, "1000 K": -382}, "vibrational_entropy_J_per_K_mol_atoms": {"50 K": 3.8, "100 K": 11.3, "200 K": 23.9, "298 K": 32.8, "600 K": 49.4, "1000 K": 62.0}, "isochoric_heat_capacity_J_per_K_mol_atoms": {"50 K": 7.1, "100 K": 14.7, "200 K": 21.1, "298 K": 23.0, "600 K": 24.4, "1000 K": 24.8}, "isochoric_specific_heat_at_298_K_J_per_g_K": 0.336, "mean_on_site_force_constant_N_per_m": {"La": 110, "Cu": 97, "Sn": 244, "S": 113}, "rms_displacement_along_one_axis_at_298_K_Å": {"La": 0.093, "Cu": 0.12, "Sn": 0.094, "S": 0.098}, "rms_displacement_along_one_axis_at_0_K_Å": {"La": 0.037, "Cu": 0.051, "Sn": 0.038, "S": 0.053}, "rms_displacement_by_axis_at_298_K_Å": {"La": {"c": 0.103, "perpendicular to c": 0.088}, "Cu": {"c": 0.157, "perpendicular to c": 0.095}, "Sn": {"c": 0.081, "perpendicular to c": 0.1}, "S": {"c": 0.105, "perpendicular to c": 0.094}}}, "ground_state": {"method": "r²SCAN", "program": "dft", "energy_above_hull_meV_per_atom": 0, "magnetic_order": "none"}, "notes_on_the_results": {"notes": ["The zone's boundary is listed only where a wave doubles the cell. The softest mode there has 64% of its kinetic energy on La, 20% on S and 14% on Sn, and moves the atoms mostly perpendicular to c. La moves furthest."]}, "run_times": {"this_property": ["r²SCAN single point (24 atoms, 72 k-points): 64 s on 4 vCPUs (AMD EPYC).", "r²SCAN single point, 108 runs: from 35 s (24 atoms, 72 k-points) to 3.2 min (48 atoms, 36 k-points) on 16 vCPUs, summing to 2.2 h.", "r²SCAN DFPT permittivity and Born charges with their ground state (24 atoms, 45 k-points, further k-points of its own for the field's response): 89 s on 16 vCPUs (AMD EPYC).", "phonopy, phonon spectrum and thermal properties from given force constants (24 atoms): 11 s on 4 vCPUs (Intel Xeon).", "phonopy, phonon density of states from given force constants (24 atoms): 5 s on 4 vCPUs (Intel Xeon).", "phonopy, phonon dispersion from given force constants (24 atoms): 2 s on 4 vCPUs (Intel Xeon).", "Together these used 36 vCPU-hours."]}}